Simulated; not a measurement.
{"material": "amorphous SiO₂/largely crystalline HfO₂ with an oxide layer of 75% Ta and 25% Ba", "family": "dipole layers between amorphous silica and largely crystalline hafnia", "design": {"dopant": "Ta", "codopant": "Ba", "share": 25}, "added_cations_1e14_per_cm2": {"Ba": 1.81, "Ta": 5.44}, "method": "Learned potentials made this structure. NEP89 quenched the two films, and PET-MAD relaxed them, and then, with every mass set to 25 u, melted the middle of the stack at 5000 K, held it at 3200 K for 4.5 ps, cooled it to 1400 K in 9 ps and then to 100 K, and relaxed it. r²SCAN at 500 eV (PAW, Γ point, dipole correction) then relaxed it for up to 12 steps, towards 0.12 eV/Å. Atoms tagged 0 stayed where the potentials put them, and those tagged 2 moved as one body. The undoped stacks' and crystalline oxides' values were calculated beforehand in the DFT code, with the same PAW files. A threshold shift is the vacuum step of a blank, which is the same stack with a layer of HfO₂, less this stack's.", "check_against_measurements": "This method missed its check: for six elements, differences between mean shifts were 0.32 V off, where 0.25 was allowed and predicting no change gives 0.44. That supports a large change's direction, and not its size. The other quantities are unchecked. No measured shift was compared for Ba.", "limits": "There is no silicon channel, gate metal or fixed charge, and the layer was put at the interface by hand. The potentials have no explicit long-range electrostatics. PET-MAD's energies favour large dipoles more than r²SCAN's do, so it probably exaggerates differences between layers. The slab's free faces can set its gap. The melt's height is fixed by an assumed volume for each oxide, which the added thickness mostly repeats.", "note": "This is one small glass. Its step scatters from glass to glass by 0.6 to 1.2 V, depending on the layer, so only the mean of many is a prediction. A state's shares are as the DFT code divides it among the atoms, and another division would give other shares.", "zero_of_the_shifts": "The blank only adds HfO₂ to HfO₂, which should shift nothing, yet its vacuum step lies 0.26 ± 0.05 V from that of the stack with no layer, for an unknown cause. So the zero of these shifts is unsure by about that much, and those from the blank were mostly more negative than the measured ones.", "threshold_shift_of_all_cells_V": {"mean": -0.51, "standard_error": 0.082, "cells": 127, "mean_from_the_stack_with_no_layer": -0.246}, "r2SCAN": {"vacuum_step_hafnia_less_silica_eV": -0.43, "slab_gap_eV": 3.56, "highest_filled_state_shares": {"O": 0.95, "Si": 0.0, "Hf": 0.04, "Ba": 0.0, "Ta": 0.0}, "lowest_empty_state_shares": {"O": 0.37, "Si": 0.0, "Hf": 0.03, "Ba": 0.01, "Ta": 0.58}, "threshold_shift_V": -1.141, "largest_force_left_eV_per_angstrom": 0.096, "dopants": {"Ba": {"effective_coordination_number": 6.22, "oxygen_bond_angstrom": 2.732, "share_of_its_oxygens_on_Si": 0.42, "share_of_its_oxygens_on_Hf": 0.33}, "Ta": {"effective_coordination_number": 4.48, "oxygen_bond_angstrom": 1.91, "share_of_its_oxygens_on_Si": 0.13, "share_of_its_oxygens_on_Hf": 0.61}}, "Si_O_Si_bridges": 46, "oxygens_on_one_Si": 4, "O_O_bonds": 0}, "structure_from_the_learned_potentials": {"cell_angstrom": [10.5, 10.5, 30.0], "elements": "O Si Si O O Si Si O O Si O O O O O O Si Si O O O O O Si O O O O O Si O O Si Si Si O O O O O Si O Si O O Si O Si O O O O O O Si Si Si O Si O Si O O O O O Si Si Si O O O O O O O Hf O O Hf Hf O Hf O Hf O O Hf O O O Hf O O Hf O Hf O O Hf O O O O Hf O O O Hf Hf O O O Hf O Hf O Hf O O O Hf O Hf O Hf O O O Hf O O Hf O O Hf O Hf O O O Hf O O O O O Ba O O O Ta O Ta O Ta Ta O O Ta Ta O O Ba O O O O O", "tags": "0111011010010010000011001111000001011000110100110100011000110100110110001221211212112121121222211112112222122112222121112112211212111221221121221111111111111111111111111", "positions_angstrom": [[3.617, 1.126, 7.535], [0.452, 0.995, 11.678], [8.364, 1.082, 13.191], [8.049, 0.542, 10.358], [2.63, 7.328, 5.708], [7.052, 5.777, 11.833], [3.327, 1.447, 11.602], [6.095, 4.151, 5.945], [7.109, 6.733, 13.1], [1.507, 3.139, 6.331], [9.418, 0.23, 6.162], [2.067, 8.37, 10.149], [2.141, 4.634, 6.092], [0.182, 6.115, 6.154], [6.222, 2.83, 10.264], [10.441, 2.784, 5.998], [6.279, 2.517, 6.135], [1.749, 6.162, 6.484], [7.219, 9.412, 7.014], [8.988, 1.961, 8.085], [3.709, 10.462, 12.086], [9.797, 1.6, 12.642], [2.459, 2.173, 5.434], [8.832, 9.543, 7.114], [6.415, 4.349, 12.398], [4.46, 8.025, 11.437], [8.214, 8.28, 10.55], [1.791, 7.772, 12.804], [9.32, 8.074, 6.718], [2.61, 7.685, 8.804], [4.846, 8.746, 6.475], [6.202, 2.205, 7.734], [6.778, 5.261, 6.936], [7.7, 9.687, 11.197], [9.443, 6.507, 7.09], [0.032, 1.34, 10.138], [7.07, 1.865, 12.613], [1.699, 2.822, 7.926], [9.465, 6.393, 8.721], [7.808, 2.2, 5.684], [1.116, 8.365, 11.44], [6.005, 6.19, 10.658], [3.26, 8.761, 6.251], [10.477, 7.29, 11.073], [5.09, 1.649, 5.419], [9.194, 1.832, 6.46], [3.129, 1.545, 9.999], [4.827, 9.319, 12.385], [9.324, 9.931, 8.613], [8.467, 5.668, 11.034], [3.969, 6.852, 9.117], [2.619, 8.9, 7.729], [6.53, 4.688, 8.435], [0.575, 9.864, 11.749], [6.044, 2.852, 11.861], [3.077, 2.262, 8.562], [6.088, 8.315, 7.381], [6.265, 6.781, 6.891], [9.144, 6.924, 10.255], [1.817, 1.728, 12.114], [3.602, 1.123, 5.904], [4.475, 2.48, 12.158], [8.343, 5.433, 6.591], [1.749, 6.509, 8.092], [6.146, 9.792, 11.546], [8.339, 9.987, 12.707], [5.746, 3.326, 8.812], [9.23, 0.895, 9.289], [5.144, 7.406, 10.087], [5.972, 8.356, 9.014], [3.092, 10.142, 5.401], [4.138, 3.494, 8.662], [4.218, 2.589, 20.817], [0.268, 7.89, 22.575], [0.316, 9.642, 24.53], [9.625, 9.546, 20.142], [1.682, 9.64, 23.055], [1.761, 5.172, 16.895], [6.535, 1.573, 18.842], [6.931, 2.633, 23.074], [3.076, 5.987, 18.423], [5.52, 0.888, 22.585], [8.03, 3.004, 19.28], [1.494, 0.766, 19.006], [9.523, 4.384, 24.166], [2.163, 7.765, 18.943], [8.375, 9.638, 24.595], [2.802, 2.514, 19.318], [9.135, 1.721, 18.185], [8.042, 4.383, 22.787], [1.289, 9.643, 14.821], [6.931, 6.134, 23.073], [3.118, 9.638, 24.59], [8.377, 6.137, 24.595], [1.682, 2.639, 23.053], [6.697, 9.681, 20.948], [5.67, 7.962, 20.498], [6.884, 7.602, 18.891], [10.214, 7.044, 18.534], [6.934, 9.635, 23.069], [1.578, 9.58, 20.858], [4.268, 9.579, 20.514], [5.561, 2.633, 24.546], [5.515, 4.383, 22.587], [1.681, 6.14, 23.055], [2.797, 7.89, 22.771], [8.163, 6.028, 16.624], [8.046, 7.885, 22.782], [9.521, 7.886, 24.165], [5.367, 4.423, 20.461], [6.561, 6.124, 21.064], [5.517, 7.879, 22.587], [8.376, 2.633, 24.599], [9.523, 0.887, 24.164], [5.562, 6.132, 24.546], [2.915, 9.69, 19.049], [0.266, 4.389, 22.574], [5.45, 0.878, 20.454], [3.26, 7.726, 15.601], [9.464, 2.55, 20.618], [0.318, 2.639, 24.531], [5.325, 2.179, 17.291], [6.776, 2.831, 20.936], [4.264, 4.387, 24.168], [5.56, 9.636, 24.536], [10.139, 5.656, 17.18], [4.29, 6.181, 20.013], [2.799, 0.888, 22.769], [9.595, 4.456, 18.847], [4.264, 7.886, 24.168], [5.296, 0.391, 16.253], [4.122, 0.974, 18.759], [0.038, 0.734, 20.428], [2.795, 4.392, 22.771], [0.317, 6.137, 24.532], [0.386, 7.952, 20.226], [0.27, 0.893, 22.573], [4.266, 0.886, 24.166], [4.292, 3.465, 15.793], [1.462, 2.569, 20.916], [8.048, 0.886, 22.779], [0.339, 4.265, 20.46], [3.119, 2.639, 24.582], [3.118, 6.14, 24.587], [4.778, 5.951, 17.243], [7.182, 2.847, 16.718], [9.944, 3.681, 16.113], [8.296, 8.246, 14.785], [1.903, 2.106, 14.753], [10.328, 0.698, 16.333], [0.962, 6.134, 20.973], [2.474, 3.789, 15.607], [4.408, 3.643, 18.546], [4.689, 9.107, 16.23], [6.787, 4.718, 18.851], [1.625, 0.839, 16.131], [1.637, 7.871, 14.697], [2.221, 2.365, 17.205], [2.811, 10.039, 16.862], [8.941, 2.159, 16.365], [6.609, 6.295, 17.675], [0.164, 7.024, 15.486], [4.954, 9.03, 13.958], [4.948, 5.894, 14.378], [2.029, 4.444, 19.321], [2.512, 5.073, 14.314], [8.312, 1.136, 14.786], [4.545, 8.701, 18.05], [6.169, 7.878, 16.161]]}, "structure_after_r2SCAN": {"cell_angstrom": [10.5, 10.5, 30.0], "elements": "O Si Si O O Si Si O O Si O O O O O O Si Si O O O O O Si O O O O O Si O O Si Si Si O O O O O Si O Si O O Si O Si O O O O O O Si Si Si O Si O Si O O O O O Si Si Si O O O O O O O Hf O O Hf Hf O Hf O Hf O O Hf O O O Hf O O Hf O Hf O O Hf O O O O Hf O O O Hf Hf O O O Hf O Hf O Hf O O O Hf O Hf O Hf O O O Hf O O Hf O O Hf O Hf O O O Hf O O O O O Ba O O O Ta O Ta O Ta Ta O O Ta Ta O O Ba O O O O O", "tags": "0111011010010010000011001111000001011000110100110100011000110100110110001221211212112121121222211112112222122112222121112112211212111221221121221111111111111111111111111", "positions_angstrom": [[3.617, 1.126, 7.535], [0.432, 0.993, 11.677], [8.332, 1.038, 13.152], [7.991, 0.533, 10.312], [2.63, 7.328, 5.708], [7.049, 5.777, 11.825], [3.311, 1.446, 11.588], [6.095, 4.151, 5.945], [7.095, 6.759, 13.068], [1.507, 3.139, 6.331], [9.418, 0.23, 6.162], [2.05, 8.381, 10.128], [2.141, 4.634, 6.092], [0.182, 6.115, 6.154], [6.22, 2.83, 10.26], [10.441, 2.784, 5.998], [6.279, 2.517, 6.135], [1.749, 6.162, 6.484], [7.219, 9.412, 7.014], [8.988, 1.961, 8.085], [3.68, 10.456, 12.057], [9.773, 1.582, 12.652], [2.459, 2.173, 5.434], [8.832, 9.543, 7.114], [6.41, 4.347, 12.389], [4.445, 8.012, 11.423], [8.179, 8.267, 10.508], [1.816, 7.751, 12.75], [9.32, 8.074, 6.718], [2.61, 7.685, 8.804], [4.846, 8.746, 6.475], [6.202, 2.205, 7.734], [6.778, 5.261, 6.936], [7.662, 9.672, 11.151], [9.443, 6.507, 7.09], [-0.007, 1.338, 10.146], [7.057, 1.856, 12.589], [1.699, 2.822, 7.926], [9.465, 6.393, 8.721], [7.808, 2.2, 5.684], [1.111, 8.37, 11.425], [6.0, 6.178, 10.644], [3.26, 8.761, 6.251], [10.453, 7.314, 11.063], [5.09, 1.649, 5.419], [9.194, 1.832, 6.46], [3.128, 1.536, 9.986], [4.795, 9.313, 12.357], [9.324, 9.931, 8.613], [8.46, 5.66, 11.023], [3.969, 6.852, 9.117], [2.619, 8.9, 7.729], [6.53, 4.688, 8.435], [0.572, 9.865, 11.746], [6.031, 2.854, 11.853], [3.077, 2.262, 8.562], [6.088, 8.315, 7.381], [6.265, 6.781, 6.891], [9.13, 6.921, 10.249], [1.797, 1.742, 12.073], [3.602, 1.123, 5.904], [4.462, 2.476, 12.144], [8.343, 5.433, 6.591], [1.749, 6.509, 8.092], [6.116, 9.787, 11.528], [8.33, 9.96, 12.639], [5.746, 3.326, 8.812], [9.204, 0.892, 9.288], [5.144, 7.4, 10.082], [5.972, 8.356, 9.014], [3.092, 10.142, 5.401], [4.138, 3.494, 8.662], [4.15, 2.581, 20.684], [0.184, 7.88, 22.433], [0.233, 9.631, 24.388], [9.575, 9.54, 19.972], [1.599, 9.63, 22.913], [1.72, 5.139, 16.781], [6.477, 1.572, 18.702], [6.848, 2.623, 22.931], [3.023, 5.988, 18.28], [5.437, 0.878, 22.443], [7.979, 2.989, 19.171], [1.433, 0.766, 18.843], [9.44, 4.374, 24.023], [2.103, 7.766, 18.802], [8.292, 9.627, 24.453], [2.748, 2.514, 19.192], [9.061, 1.686, 18.065], [7.959, 4.373, 22.644], [1.258, 9.543, 14.786], [6.848, 6.124, 22.931], [3.035, 9.628, 24.447], [8.294, 6.127, 24.453], [1.599, 2.629, 22.91], [6.632, 9.672, 20.79], [5.603, 7.961, 20.343], [6.865, 7.569, 18.779], [10.169, 6.997, 18.387], [6.851, 9.625, 22.926], [1.505, 9.58, 20.708], [4.192, 9.585, 20.42], [5.478, 2.623, 24.403], [5.432, 4.373, 22.445], [1.598, 6.13, 22.912], [2.714, 7.88, 22.629], [8.114, 5.998, 16.492], [7.962, 7.875, 22.639], [9.438, 7.876, 24.023], [5.308, 4.422, 20.325], [6.485, 6.117, 20.918], [5.434, 7.869, 22.444], [8.292, 2.623, 24.456], [9.44, 0.876, 24.022], [5.479, 6.122, 24.404], [2.858, 9.687, 18.95], [0.182, 4.378, 22.431], [5.392, 0.867, 20.319], [3.229, 7.694, 15.597], [9.403, 2.535, 20.497], [0.235, 2.629, 24.388], [5.274, 2.18, 17.169], [6.708, 2.818, 20.798], [4.181, 4.377, 24.025], [5.477, 9.626, 24.394], [10.08, 5.607, 17.042], [4.22, 6.169, 19.87], [2.716, 0.877, 22.627], [9.544, 4.42, 18.707], [4.181, 7.876, 24.025], [5.245, 0.384, 16.156], [4.067, 0.964, 18.643], [-0.022, 0.722, 20.286], [2.712, 4.382, 22.629], [0.234, 6.127, 24.389], [0.321, 7.939, 20.071], [0.187, 0.883, 22.431], [4.182, 0.876, 24.023], [4.248, 3.488, 15.637], [1.392, 2.551, 20.77], [7.965, 0.876, 22.636], [0.287, 4.259, 20.324], [3.036, 2.628, 24.44], [3.035, 6.13, 24.444], [4.743, 5.935, 17.119], [7.128, 2.841, 16.571], [9.891, 3.642, 15.974], [8.308, 8.291, 14.797], [1.903, 2.056, 14.647], [10.301, 0.69, 16.211], [0.882, 6.13, 20.828], [2.429, 3.77, 15.468], [4.358, 3.639, 18.412], [4.662, 9.09, 16.17], [6.746, 4.695, 18.732], [1.6, 0.807, 16.041], [1.623, 7.772, 14.644], [2.208, 2.369, 17.07], [2.795, 10.02, 16.768], [8.886, 2.126, 16.258], [6.573, 6.27, 17.562], [0.106, 6.967, 15.385], [4.888, 9.016, 13.927], [4.923, 5.919, 14.321], [1.982, 4.447, 19.204], [2.444, 5.125, 14.232], [8.237, 1.012, 14.745], [4.536, 8.696, 18.004], [6.148, 7.876, 16.095]]}, "run_times": ["melt and quench of 2 cells with the learned potential PET-MAD, 64 runs (169 atoms): 2,035 to 5,130 s each on 4 vCPUs (AMD EPYC, Intel Xeon).", "r²SCAN relaxation, 128 runs (169 atoms): 124 to 1,449 s each on 16 vCPUs (AMD EPYC, Intel Xeon).", "HSE06 single point, 4 runs (169 atoms): 440 to 736 s each on 16 vCPUs (AMD EPYC, Intel Xeon)."]}